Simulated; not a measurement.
{"formula": "Mn4(PO4)3", "space_group": "P-1", "property": "effective masses", "method": {"name": "r²SCAN+U without spin–orbit coupling or phonons, as the bare bands' conductivity masses, averaged over each edge's carriers at 300 K", "program": "The DFT code and BoltzTraP2 26.3.1"}, "notes": ["A carrier's mass is the harmonic mean over directions.", "The distance to the next band is the least at one k-point, among the states within 0.1 eV of the edge.", "The moments are held in their order, which a real crystal may have lost at 300 K. Another order, even of nearly the same energy, can halve or double a heavy mass.", "Values are capped at 50 mₑ. A heavier mass is only rough, and the interpolation's noise can make it far too light.", "These masses can depend strongly on the U, and with the same U two codes differed by a quarter in one of our tests. Real carriers in such a crystal may hop as small polarons, which are left out.", "The remaining notes are on the crystal's structure and ground state.", "In our tests on oxides, the gap in r²SCAN with a U missed measured ones by 0.5 eV on average, and was about as often too wide as too narrow.", "r²SCAN+U can choose the wrong magnetic order, or give one to a crystal that really has none."], "caution": "Some of these results are doubtful; see the notes after them.", "values": {"electron_mass_mₑ": 14, "electron_masses_by_direction_mₑ": {"along [101]": 4.7, "at 6° from the normal to the ac plane": "over 50", "at 15° from [10−1]": "over 50"}, "electron_density_of_states_mass_mₑ": 8.8, "effective_density_of_conduction_states_at_300_K_per_cm3": 6.5e+20, "distance_to_the_next_conduction_band_of_its_spin_eV": 0.15, "hole_mass_mₑ": 19, "hole_masses_by_direction_mₑ": {"at 2° from b": 12, "at 10° from [10−1]": 16, "at 26° from [101]": "over 50"}, "hole_density_of_states_mass_mₑ": 10, "effective_density_of_valence_states_at_300_K_per_cm3": 8e+20, "distance_to_the_next_valence_band_of_its_spin_eV": 0.0}, "structure": {"cell": {"a": 7.646, "b": 8.147, "c": 9.602, "alpha": 109.64, "beta": 113.73, "gamma": 93.24}, "sites": [["Mn", "2i", 0.0301, 0.2991, 0.4531], ["Mn", "2i", 0.2682, 0.4145, 0.9186], ["Mn", "2i", 0.287, 0.0399, 0.9281], ["Mn", "2i", 0.3082, 0.1149, 0.2952], ["P", "2i", 0.0193, 0.757, 0.9418], ["P", "2i", 0.2932, 0.0366, 0.6021], ["P", "2i", 0.4061, 0.642, 0.752], ["O", "2i", 0.0744, 0.214, 0.2275], ["O", "2i", 0.0911, 0.5878, 0.9104], ["O", "2i", 0.1306, 0.241, -0.01], ["O", "2i", 0.1509, 0.8574, 0.5137], ["O", "2i", 0.1892, 0.5559, 0.6257], ["O", "2i", 0.1877, 0.9259, 0.0595], ["O", "2i", 0.2506, 0.1439, 0.4885], ["O", "2i", 0.2734, 0.1514, 0.7584], ["O", "2i", 0.4228, 0.8321, 0.8728], ["O", "2i", 0.4742, 0.5273, 0.8548], ["O", "2i", 0.4675, 0.3371, 0.3323], ["O", "2i", 0.4936, 0.9822, 0.3491]], "relaxed_in": "r²SCAN+U (U = 1.7 eV on Mn)", "starting_structure": "a calculated one from the Materials Project"}, "ground_state": {"method": "r²SCAN+U", "program": "dft", "energy_above_hull_meV_per_atom": 36, "magnetic_order": "antiferromagnetic"}, "notes_on_the_results": {"notes": ["Electrons: 4.66 mₑ along [101], 160 at 6° from the normal to the ac plane and 29000 at 15° from [10−1], with a harmonic mean of 13.6. Their density-of-states mass, with all bands and valleys, is 8.80 mₑ. At the edge's own wavevector, the next band of its spin lies 0.27 eV higher. Among the states within 0.1 eV of the edge, that vertical distance falls to about 0.15 eV.", "Holes: 11.9 mₑ at 2° from b, 15.5 at 10° from [10−1] and 160 at 26° from [101], with a harmonic mean of 19.4. Their density-of-states mass, with all bands and valleys, is 10.1 mₑ. At the edge's own wavevector, the next band of its spin lies 0.06 eV lower. Among the states within 0.1 eV of the edge, that vertical distance falls to zero.", "The gap of these bands, 0.75 eV, is well under HSE06's, 1.99, but HSE06 can overstate the gaps of such compounds, so either may be the nearer.", "The magnetic cell is twice as large as the crystal's primitive cell. That folds the bands, so the next band can be the same one, brought from another wavevector.", "The remaining notes are on the crystal's structure and ground state.", "Another structure of this formula, one from the Materials Project in space group Cc, lies 23 meV per atom below the crystal."], "on_the_method": {"known_error": "We have no test on magnets or on bands as narrow as its electrons' and holes', whose masses depend strongly on the functional and the U, and whose real carriers often hop as small polarons."}}, "run_times": {"this_property": ["r²SCAN+U single point with band energies, 8 runs (76 atoms, 48 k-points, spin-polarised): from 2.3 min (bands at 38 k-points) to 16 min (bands at 160 k-points) on 16 vCPUs (Intel Xeon), summing to 69 min.", "BoltzTraP2, band interpolation and Boltzmann transport (76 atoms, 16 bands, 254 irreducible k-points): 5 s on 4 vCPUs (AMD EPYC).", "Together these used 19 vCPU-hours."]}}